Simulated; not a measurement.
{"formula": "Fe2(SeO4)3", "space_group": "P2_1/c", "property": "band gap", "method": {"name": "HSE06, without phonons or spin–orbit coupling", "program": "dft", "known_error": "In our tests on 44 magnetic insulators of 3d metals, HSE06 missed the measured gap, mostly an edge of absorption, by 0.7 eV on average, and was usually too wide."}, "notes": ["The least direct gap is taken within one spin.", "HSE06's band edges were sought on its k-mesh, at points where the ground state's bands lie at or near their edges, and where its own levels pointed to a narrower gap. So a place that symmetry doesn't fix is usually taken from those bands, and is only rough.", "Excitations within a partly filled d shell can absorb light far below this gap.", "Coordinates of k are in the reciprocal axes of the conventional cell.", "The remaining notes are on the crystal's structure and ground state.", "r²SCAN+U can choose the wrong magnetic order, or give one to a crystal that really has none."], "values": {"band_gap_eV": 3.84, "gap_type": "between opposite spins", "valence_top_at": "near k = (0.19, 0, 0.26)", "conduction_bottom_at": "zone-boundary point k = (0.5, 0.5, 0)", "least_direct_gap_eV": 3.91, "least_direct_gap_at": "zone-boundary point k = (0.5, 0, 0)", "sizes_of_the_largest_moments_within_atomic_spheres_μB": {"Fe": 4.08}}, "structure": {"cell": {"a": 8.577, "b": 8.939, "c": 14.604, "beta": 124.66}, "sites": [["Fe", "4e", 0.1308, 0.0322, 0.3828], ["Fe", "4e", 0.3675, 0.0322, 0.1155], ["Se", "4e", 0.0323, 0.6186, 0.6434], ["Se", "4e", 0.2554, 0.1242, 0.6522], ["Se", "4e", 0.4561, 0.7471, 0.9933], ["O", "4e", 0.0367, 0.7143, 0.1907], ["O", "4e", 0.1143, 0.0795, 0.6897], ["O", "4e", 0.1178, 0.0034, 0.2443], ["O", "4e", 0.1467, 0.0962, 0.5183], ["O", "4e", 0.1644, 0.6113, 0.5946], ["O", "4e", 0.1901, 0.0762, 0.9536], ["O", "4e", 0.2499, 0.6701, 0.9459], ["O", "4e", 0.2969, 0.1957, 0.1769], ["O", "4e", 0.3771, 0.1227, 0.4352], ["O", "4e", 0.45, 0.023, 0.7211], ["O", "4e", 0.4574, 0.6878, 0.3882], ["O", "4e", 0.4947, 0.6217, 0.5827]], "relaxed_in": "r²SCAN+U (U = 2.5 eV on Fe)", "starting_structure": "a calculated one from the Materials Project"}, "ground_state": {"method": "r²SCAN+U", "program": "dft", "energy_above_hull_meV_per_atom": 0, "band_gap_eV": 2.72, "magnetic_order": "ferrimagnetic"}, "notes_on_the_results": {"notes": ["The valence top is in the spin of the negative moments, and the conduction bottom in the other.", "The remaining notes are on the crystal's structure and ground state.", "Its opposed Fe moments are equal, as in an antiferromagnet, and it counts as ferrimagnetic only because no symmetry relates their sites."]}, "run_times": {"this_property": ["HSE06 single point with band energies (68 atoms, 4 k-points, bands at 6 k-points, spin-polarised): 4.0 min on 32 vCPUs (Intel Xeon)."]}}